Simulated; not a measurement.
{"series": "decomposition of an adsorbed fragment, as the crystal changes (reaction: PHC(CH₃)₃* → PC(CH₃)₃* + H*; face: (001)-2×1; cover of the other sites: none; other atom's group: H; strain: that of growth on Si; at the two atoms of one dimer (Si–PHC(CH₃)₃ and Si–H))", "what_changes": "the crystal", "about": "These values are gathered from the members' own records, and the series may have further members that aren't given here. A pair of members is compared in the methods that have both. The methods disagree on it if two put it in opposite orders, each by more than any stated margin, and it's otherwise too close to tell if one is within that margin. Signs are counted likewise. A percentage is null where the mean size is within the margin. Agreement between methods doesn't show that they're right.", "quantities": [{"quantity": "the barrier from the lowest earlier minimum on the surface to the saddle, in eV", "methods_and_checks": ["Plane-wave PAW DFT on slabs in the DFT code, with no zero-point terms. A learned potential proposed the structures, r²SCAN+rVV10 converged them, and any other method is a single point on those. This sort of step missed our check against measurements. Against a barrier that we estimated from the measured lifetime of SiH₃ on Si(001) and an assumed prefactor, with zero-point terms added and the lowest of our mechanisms, r²SCAN+rVV10 was 0.34 eV too low (36% of its size). On the same structures the error was 0.34 eV (37%) in HSE06-D3(BJ), 0.53 eV (56%) in rev-vdW-DF2, 0.40 eV (43%) in RPBE. RPBE has no dispersion term, so can put a state that dispersion binds, as it does a large adsorbed molecule, far too high. The methods' agreement is therefore also counted without it."], "members": [{"member": "Si", "note": "Its own record lists a doubt.", "r²SCAN+rVV10": 0.93, "HSE06-D3(BJ)": 1.12, "rev-vdW-DF2": 0.91, "RPBE": 0.73}, {"member": "Si₀.₅Ge₀.₅", "note": "Its own record lists a doubt. ", "r²SCAN+rVV10": 1.01, "HSE06-D3(BJ)": 1.21, "rev-vdW-DF2": 0.95, "RPBE": 0.73}], "agreement": {"margin": 0.03, "all methods but RPBE": {"on_each_member's_sign": {"agree": 2, "disagree": 0}, "on_each_pair's_order": {"agree": 1, "disagree": 0}}, "all methods": {"on_each_member's_sign": {"agree": 2, "disagree": 0}, "on_each_pair's_order": {"agree": 0, "disagree": 0, "too_close_to_tell": 1}}, "HSE06-D3(BJ) against r²SCAN+rVV10": {"on_each_member's_sign": {"agree": 2, "disagree": 0}, "on_each_pair's_order": {"agree": 1, "disagree": 0}, "mean_difference": 0.195, "mean_absolute_difference_as_percent_of_the_mean_size": 20.1, "mean_absolute_difference_in_changes_between_members_as_percent_of_their_mean_size": 12.5}, "rev-vdW-DF2 against r²SCAN+rVV10": {"on_each_member's_sign": {"agree": 2, "disagree": 0}, "on_each_pair's_order": {"agree": 1, "disagree": 0}, "mean_difference": -0.04, "mean_absolute_difference_as_percent_of_the_mean_size": 4.1, "mean_absolute_difference_in_changes_between_members_as_percent_of_their_mean_size": 50.0}, "RPBE against r²SCAN+rVV10": {"on_each_member's_sign": {"agree": 2, "disagree": 0}, "on_each_pair's_order": {"agree": 0, "disagree": 0, "too_close_to_tell": 1}, "mean_difference": -0.24, "mean_absolute_difference_as_percent_of_the_mean_size": 24.7, "mean_absolute_difference_in_changes_between_members_as_percent_of_their_mean_size": 100.0}}}, {"quantity": "the largest rise on the whole way from the reactants to the products, any desorption included, in eV", "methods_and_checks": ["Plane-wave PAW DFT on slabs in the DFT code, with no zero-point terms. A learned potential proposed the structures, r²SCAN+rVV10 converged them, and any other method is a single point on those. This sort of step missed our check against measurements. Against a barrier that we estimated from the measured lifetime of SiH₃ on Si(001) and an assumed prefactor, with zero-point terms added and the lowest of our mechanisms, r²SCAN+rVV10 was 0.34 eV too low (36% of its size). On the same structures the error was 0.34 eV (37%) in HSE06-D3(BJ), 0.53 eV (56%) in rev-vdW-DF2, 0.40 eV (43%) in RPBE. RPBE has no dispersion term, so can put a state that dispersion binds, as it does a large adsorbed molecule, far too high. The methods' agreement is therefore also counted without it."], "members": [{"member": "Si", "note": "Its own record lists a doubt.", "r²SCAN+rVV10": 0.93, "HSE06-D3(BJ)": 1.12, "rev-vdW-DF2": 0.91, "RPBE": 0.73}, {"member": "Si₀.₅Ge₀.₅", "note": "Its own record lists a doubt. ", "r²SCAN+rVV10": 1.01, "HSE06-D3(BJ)": 1.21, "rev-vdW-DF2": 0.95, "RPBE": 0.73}], "agreement": {"margin": 0.03, "all methods but RPBE": {"on_each_member's_sign": {"agree": 2, "disagree": 0}, "on_each_pair's_order": {"agree": 1, "disagree": 0}}, "all methods": {"on_each_member's_sign": {"agree": 2, "disagree": 0}, "on_each_pair's_order": {"agree": 0, "disagree": 0, "too_close_to_tell": 1}}, "HSE06-D3(BJ) against r²SCAN+rVV10": {"on_each_member's_sign": {"agree": 2, "disagree": 0}, "on_each_pair's_order": {"agree": 1, "disagree": 0}, "mean_difference": 0.195, "mean_absolute_difference_as_percent_of_the_mean_size": 20.1, "mean_absolute_difference_in_changes_between_members_as_percent_of_their_mean_size": 12.5}, "rev-vdW-DF2 against r²SCAN+rVV10": {"on_each_member's_sign": {"agree": 2, "disagree": 0}, "on_each_pair's_order": {"agree": 1, "disagree": 0}, "mean_difference": -0.04, "mean_absolute_difference_as_percent_of_the_mean_size": 4.1, "mean_absolute_difference_in_changes_between_members_as_percent_of_their_mean_size": 50.0}, "RPBE against r²SCAN+rVV10": {"on_each_member's_sign": {"agree": 2, "disagree": 0}, "on_each_pair's_order": {"agree": 0, "disagree": 0, "too_close_to_tell": 1}, "mean_difference": -0.24, "mean_absolute_difference_as_percent_of_the_mean_size": 24.7, "mean_absolute_difference_in_changes_between_members_as_percent_of_their_mean_size": 100.0}}}, {"quantity": "the reaction energy, in eV", "methods_and_checks": ["Plane-wave PAW DFT on slabs in the DFT code, with no zero-point terms. A learned potential proposed the structures, r²SCAN+rVV10 converged them, and any other method is a single point on those. This sort of step missed our check against measurements. Against a barrier that we estimated from the measured lifetime of SiH₃ on Si(001) and an assumed prefactor, with zero-point terms added and the lowest of our mechanisms, r²SCAN+rVV10 was 0.34 eV too low (36% of its size). On the same structures the error was 0.34 eV (37%) in HSE06-D3(BJ), 0.53 eV (56%) in rev-vdW-DF2, 0.40 eV (43%) in RPBE. RPBE has no dispersion term, so can put a state that dispersion binds, as it does a large adsorbed molecule, far too high. The methods' agreement is therefore also counted without it."], "members": [{"member": "Si", "note": "Its own record lists a doubt.", "r²SCAN+rVV10": -0.67, "HSE06-D3(BJ)": -0.57, "rev-vdW-DF2": -0.57, "RPBE": -0.74}, {"member": "Si₀.₅Ge₀.₅", "note": "Its own record lists a doubt.", "r²SCAN+rVV10": -0.42, "HSE06-D3(BJ)": -0.32, "rev-vdW-DF2": -0.32, "RPBE": -0.58}], "agreement": {"margin": 0.03, "all methods but RPBE": {"on_each_member's_sign": {"agree": 2, "disagree": 0}, "on_each_pair's_order": {"agree": 1, "disagree": 0}}, "all methods": {"on_each_member's_sign": {"agree": 2, "disagree": 0}, "on_each_pair's_order": {"agree": 1, "disagree": 0}}, "HSE06-D3(BJ) against r²SCAN+rVV10": {"on_each_member's_sign": {"agree": 2, "disagree": 0}, "on_each_pair's_order": {"agree": 1, "disagree": 0}, "mean_difference": 0.1, "mean_absolute_difference_as_percent_of_the_mean_size": 18.3, "mean_absolute_difference_in_changes_between_members_as_percent_of_their_mean_size": 0.0}, "rev-vdW-DF2 against r²SCAN+rVV10": {"on_each_member's_sign": {"agree": 2, "disagree": 0}, "on_each_pair's_order": {"agree": 1, "disagree": 0}, "mean_difference": 0.1, "mean_absolute_difference_as_percent_of_the_mean_size": 18.3, "mean_absolute_difference_in_changes_between_members_as_percent_of_their_mean_size": 0.0}, "RPBE against r²SCAN+rVV10": {"on_each_member's_sign": {"agree": 2, "disagree": 0}, "on_each_pair's_order": {"agree": 1, "disagree": 0}, "mean_difference": -0.115, "mean_absolute_difference_as_percent_of_the_mean_size": 21.1, "mean_absolute_difference_in_changes_between_members_as_percent_of_their_mean_size": 36.0}}}]}